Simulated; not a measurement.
{"formula": "NaMoCl6", "space_group": "P4_2/m", "property": "band gap", "method": {"name": "HSE06, without phonons or spin–orbit coupling", "program": "dft", "known_error": "In our one test on a magnet of a 4d or 5d metal HSE06's gap was about 2 eV wider than the measured one, and in 44 magnetic insulators of 3d metals it missed by 0.7 eV on average."}, "notes": ["Whether the gap is direct is judged in the zone of the magnetic cell, which is twice as large as the crystal's primitive cell and folds its bands.", "An atomic sphere holds only a third to three quarters of a 4d or 5d ion's spin.", "The remaining notes are on the crystal's structure and ground state.", "r²SCAN+U+rVV10 can choose the wrong magnetic order, or give one to a crystal that really has none."], "caution": "The crystal's structure or ground state is in some doubt; see the notes after the results.", "values": {"band_gap_eV": 1.43, "gap_type": "indirect", "least_direct_gap_eV": 1.48, "sizes_of_the_largest_moments_within_atomic_spheres_μB": {"Mo": 0.7}}, "structure": {"cell": {"a": 6.185, "c": 10.525}, "sites": [["Na", "2e", 0, 0, 0.25], ["Mo", "2c", 0, 0.5, 0], ["Cl", "4j", 0.2146, 0.1845, 0], ["Cl", "8k", 0.2247, 0.6497, 0.1549]], "relaxed_in": "r²SCAN+U+rVV10 (U = 2.7 eV on Mo)", "starting_structure": "a calculated one from the Open Quantum Materials Database"}, "ground_state": {"method": "r²SCAN+U+rVV10", "program": "dft", "energy_above_hull_meV_per_atom": 24, "band_gap_eV": 1.08, "magnetic_order": "antiferromagnetic"}, "notes_on_the_results": {"notes": ["The remaining notes are on the crystal's structure and ground state.", "Another structure of this formula, one built by analogy with a form of NaNbCl₆, in space group P2_1/c, lies 10 meV per atom below the crystal.", "The gap in r²SCAN+U+rVV10 may be too narrow, but a U on Mo or W can also open a gap in a crystal that is really a metal."]}, "run_times": {"this_property": ["HSE06 single point with band energies, 2 runs (32 atoms, 8 k-points, bands at 4 k-points, spin-polarised): 79 to 98 s each on 32 vCPUs (Intel Xeon).", "PBEsol+U single point, 2 runs (32 atoms, 4 k-points, spin-polarised): 18 to 20 s each on 4 vCPUs (Intel Xeon).", "PBEsol+U search for the lowest filling of the orbitals (32 atoms, 4 k-points, spin-polarised, light settings): 4.8 min on 4 vCPUs (Intel Xeon).", "Together these used 1.9 vCPU-hours."]}}